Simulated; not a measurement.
{"series": "A molecule breaks one of a surface atom's bonds (the proton's relay: none; the surface: α-cristobalite SiO₂(101) with 4.9 single silanols per nm²; the site: 1; the bond: to *O (a back bond); the atom's end groups: F; the atom's bonds to the solid: 3; the reacting element: Hf)", "what_changes": "the etchant", "about": "These values are gathered from the members' own records, and the series may have further members that aren't given here. A pair of members is compared in the methods that have both. The methods disagree on it if two put it in opposite orders, each by more than any stated margin, and it's otherwise too close to tell if one is within that margin. Signs are counted likewise. A percentage is null where the mean size is within the margin. Agreement between methods doesn't show that they're right.", "quantities": [{"quantity": "the barrier from the lowest earlier minimum on the surface to the saddle, in eV", "methods_and_checks": ["Plane-wave PAW DFT on slabs in VASP 6.6.1, with no zero-point terms. A learned potential proposed the structures, r²SCAN+rVV10 converged them, and any other method is a single point on those. Where 17 saddles from the same search were set against experiments, mostly for small molecules on silicon and metals, r²SCAN+rVV10's energy from the gas was off by 0.38 eV on average (70% of their mean size), and too low in 16. Against seven measured activation energies of eliminations from silanes, halodisilanes and germanes in the gas, r²SCAN+rVV10 with zero-point terms was off by 0.18 eV on average (8%), and missed our mark on the changes between like reactions (0.28 eV off, or about 100% of their mean size). On those molecules ωB97M-V (7%) and CCSD(T) (5%) met our marks. The highest step of one atom's removal didn't predict the measured activation energies of eight whole etches of Si and SiO₂, and missed our mark. Three of those, all by halogens or their atoms, had a stage for which no path to a stable product was found, and the other five were off by 0.8 eV on average (about 80%). These checks, and any counts of repeated searches, are from calculations in our DFT code, another code. The quickest 26 of 28 steps that were searched afresh in both codes had the same sort of outcome, though in one a search found only a part of the path. Their r²SCAN+rVV10 barriers and other energies differed by a mean 0.018 eV (under 2%), and by at most 0.05 eV but for two reaction energies (0.13 and 0.28 eV), whose searches probably found different products. The other 2 weren't compared. RPBE has no dispersion term, so can put a state that dispersion binds, as it does a large adsorbed molecule, far too high. The methods' agreement is therefore also counted without it. A value “on a cluster” is a hybrid's on the slab, corrected to the named method on a cluster that is cut from it, and so isn't independent of that hybrid's."], "members": [{"member": "HCl", "note": "The bond may stay as a dative one, so this is an addition across it.", "r²SCAN+rVV10": 0.23, "HSE06-D3(BJ)": 0.27, "rev-vdW-DF2": 0.23, "RPBE": 0.27, "ωB97M-V on a cluster": 0.36}, {"member": "HF", "note": "Its own record lists a doubt. The bond may stay as a dative one, so this is an addition across it.", "r²SCAN+rVV10": 0.39, "HSE06-D3(BJ)": 0.37, "rev-vdW-DF2": 0.39, "RPBE": 0.32, "ωB97M-V on a cluster": 0.46}, {"member": "H₂O", "note": "The bond may stay as a dative one, so this is an addition across it.", "r²SCAN+rVV10": 0.84, "HSE06-D3(BJ)": 0.85, "rev-vdW-DF2": 0.81, "RPBE": 0.82, "ωB97M-V on a cluster": 0.94}], "agreement": {"margin": 0.03, "all methods but RPBE and ωB97M-V on a cluster": {"on_each_member's_sign": {"agree": 3, "disagree": 0}, "on_each_pair's_order": {"agree": 3, "disagree": 0}}, "all methods": {"on_each_member's_sign": {"agree": 3, "disagree": 0}, "on_each_pair's_order": {"agree": 3, "disagree": 0}}, "HSE06-D3(BJ) against r²SCAN+rVV10": {"on_each_member's_sign": {"agree": 3, "disagree": 0}, "on_each_pair's_order": {"agree": 3, "disagree": 0}, "mean_difference": 0.01, "mean_absolute_difference_as_percent_of_the_mean_size": 4.8, "mean_absolute_difference_in_changes_between_members_as_percent_of_their_mean_size": 9.8}, "rev-vdW-DF2 against r²SCAN+rVV10": {"on_each_member's_sign": {"agree": 3, "disagree": 0}, "on_each_pair's_order": {"agree": 3, "disagree": 0}, "mean_difference": -0.01, "mean_absolute_difference_as_percent_of_the_mean_size": 2.1, "mean_absolute_difference_in_changes_between_members_as_percent_of_their_mean_size": 4.9}, "RPBE against r²SCAN+rVV10": {"on_each_member's_sign": {"agree": 3, "disagree": 0}, "on_each_pair's_order": {"agree": 3, "disagree": 0}, "mean_difference": -0.0167, "mean_absolute_difference_as_percent_of_the_mean_size": 8.9, "mean_absolute_difference_in_changes_between_members_as_percent_of_their_mean_size": 18.0}, "ωB97M-V on a cluster against r²SCAN+rVV10": {"on_each_member's_sign": {"agree": 3, "disagree": 0}, "on_each_pair's_order": {"agree": 3, "disagree": 0}, "mean_difference": 0.1, "mean_absolute_difference_as_percent_of_the_mean_size": 20.5, "mean_absolute_difference_in_changes_between_members_as_percent_of_their_mean_size": 9.8}}}, {"quantity": "the largest rise on the whole way from the reactants to the products, any desorption included, in eV", "methods_and_checks": ["Plane-wave PAW DFT on slabs in VASP 6.6.1, with no zero-point terms. A learned potential proposed the structures, r²SCAN+rVV10 converged them, and any other method is a single point on those. Where 17 saddles from the same search were set against experiments, mostly for small molecules on silicon and metals, r²SCAN+rVV10's energy from the gas was off by 0.38 eV on average (70% of their mean size), and too low in 16. Against seven measured activation energies of eliminations from silanes, halodisilanes and germanes in the gas, r²SCAN+rVV10 with zero-point terms was off by 0.18 eV on average (8%), and missed our mark on the changes between like reactions (0.28 eV off, or about 100% of their mean size). On those molecules ωB97M-V (7%) and CCSD(T) (5%) met our marks. The highest step of one atom's removal didn't predict the measured activation energies of eight whole etches of Si and SiO₂, and missed our mark. Three of those, all by halogens or their atoms, had a stage for which no path to a stable product was found, and the other five were off by 0.8 eV on average (about 80%). These checks, and any counts of repeated searches, are from calculations in our DFT code, another code. The quickest 26 of 28 steps that were searched afresh in both codes had the same sort of outcome, though in one a search found only a part of the path. Their r²SCAN+rVV10 barriers and other energies differed by a mean 0.018 eV (under 2%), and by at most 0.05 eV but for two reaction energies (0.13 and 0.28 eV), whose searches probably found different products. The other 2 weren't compared. RPBE has no dispersion term, so can put a state that dispersion binds, as it does a large adsorbed molecule, far too high. The methods' agreement is therefore also counted without it. A value “on a cluster” is a hybrid's on the slab, corrected to the named method on a cluster that is cut from it, and so isn't independent of that hybrid's."], "members": [{"member": "HCl", "note": "The bond may stay as a dative one, so this is an addition across it.", "r²SCAN+rVV10": 0.23, "HSE06-D3(BJ)": 0.27, "rev-vdW-DF2": 0.23, "RPBE": 0.27, "ωB97M-V on a cluster": 0.36}, {"member": "HF", "note": "Its own record lists a doubt. The bond may stay as a dative one, so this is an addition across it.", "r²SCAN+rVV10": 0.39, "HSE06-D3(BJ)": 0.37, "rev-vdW-DF2": 0.39, "RPBE": 0.32, "ωB97M-V on a cluster": 0.46}, {"member": "H₂O", "note": "The bond may stay as a dative one, so this is an addition across it.", "r²SCAN+rVV10": 0.84, "HSE06-D3(BJ)": 0.85, "rev-vdW-DF2": 0.81, "RPBE": 0.82, "ωB97M-V on a cluster": 0.94}], "agreement": {"margin": 0.03, "all methods but RPBE and ωB97M-V on a cluster": {"on_each_member's_sign": {"agree": 3, "disagree": 0}, "on_each_pair's_order": {"agree": 3, "disagree": 0}}, "all methods": {"on_each_member's_sign": {"agree": 3, "disagree": 0}, "on_each_pair's_order": {"agree": 3, "disagree": 0}}, "HSE06-D3(BJ) against r²SCAN+rVV10": {"on_each_member's_sign": {"agree": 3, "disagree": 0}, "on_each_pair's_order": {"agree": 3, "disagree": 0}, "mean_difference": 0.01, "mean_absolute_difference_as_percent_of_the_mean_size": 4.8, "mean_absolute_difference_in_changes_between_members_as_percent_of_their_mean_size": 9.8}, "rev-vdW-DF2 against r²SCAN+rVV10": {"on_each_member's_sign": {"agree": 3, "disagree": 0}, "on_each_pair's_order": {"agree": 3, "disagree": 0}, "mean_difference": -0.01, "mean_absolute_difference_as_percent_of_the_mean_size": 2.1, "mean_absolute_difference_in_changes_between_members_as_percent_of_their_mean_size": 4.9}, "RPBE against r²SCAN+rVV10": {"on_each_member's_sign": {"agree": 3, "disagree": 0}, "on_each_pair's_order": {"agree": 3, "disagree": 0}, "mean_difference": -0.0167, "mean_absolute_difference_as_percent_of_the_mean_size": 8.9, "mean_absolute_difference_in_changes_between_members_as_percent_of_their_mean_size": 18.0}, "ωB97M-V on a cluster against r²SCAN+rVV10": {"on_each_member's_sign": {"agree": 3, "disagree": 0}, "on_each_pair's_order": {"agree": 3, "disagree": 0}, "mean_difference": 0.1, "mean_absolute_difference_as_percent_of_the_mean_size": 20.5, "mean_absolute_difference_in_changes_between_members_as_percent_of_their_mean_size": 9.8}}}, {"quantity": "the saddle's energy from the gas, in eV", "methods_and_checks": ["Plane-wave PAW DFT on slabs in VASP 6.6.1, with no zero-point terms. A learned potential proposed the structures, r²SCAN+rVV10 converged them, and any other method is a single point on those. Where 17 saddles from the same search were set against experiments, mostly for small molecules on silicon and metals, r²SCAN+rVV10's energy from the gas was off by 0.38 eV on average (70% of their mean size), and too low in 16. Against seven measured activation energies of eliminations from silanes, halodisilanes and germanes in the gas, r²SCAN+rVV10 with zero-point terms was off by 0.18 eV on average (8%), and missed our mark on the changes between like reactions (0.28 eV off, or about 100% of their mean size). On those molecules ωB97M-V (7%) and CCSD(T) (5%) met our marks. The highest step of one atom's removal didn't predict the measured activation energies of eight whole etches of Si and SiO₂, and missed our mark. Three of those, all by halogens or their atoms, had a stage for which no path to a stable product was found, and the other five were off by 0.8 eV on average (about 80%). These checks, and any counts of repeated searches, are from calculations in our DFT code, another code. The quickest 26 of 28 steps that were searched afresh in both codes had the same sort of outcome, though in one a search found only a part of the path. Their r²SCAN+rVV10 barriers and other energies differed by a mean 0.018 eV (under 2%), and by at most 0.05 eV but for two reaction energies (0.13 and 0.28 eV), whose searches probably found different products. The other 2 weren't compared. RPBE has no dispersion term, so can put a state that dispersion binds, as it does a large adsorbed molecule, far too high. The methods' agreement is therefore also counted without it. A value “on a cluster” is a hybrid's on the slab, corrected to the named method on a cluster that is cut from it, and so isn't independent of that hybrid's."], "members": [{"member": "HCl", "note": "The bond may stay as a dative one, so this is an addition across it.", "r²SCAN+rVV10": -0.28, "HSE06-D3(BJ)": -0.17, "rev-vdW-DF2": -0.2, "RPBE": 0.28, "ωB97M-V on a cluster": -0.13}, {"member": "HF", "note": "Its own record lists a doubt. The bond may stay as a dative one, so this is an addition across it.", "r²SCAN+rVV10": -0.56, "HSE06-D3(BJ)": -0.38, "rev-vdW-DF2": -0.44, "RPBE": -0.04, "ωB97M-V on a cluster": -0.4}, {"member": "H₂O", "note": "The bond may stay as a dative one, so this is an addition across it.", "r²SCAN+rVV10": -0.32, "HSE06-D3(BJ)": -0.16, "rev-vdW-DF2": -0.21, "RPBE": 0.3, "ωB97M-V on a cluster": -0.17}], "agreement": {"margin": 0.03, "all methods but RPBE and ωB97M-V on a cluster": {"on_each_member's_sign": {"agree": 3, "disagree": 0}, "on_each_pair's_order": {"agree": 2, "disagree": 0, "too_close_to_tell": 1}}, "all methods": {"on_each_member's_sign": {"agree": 1, "disagree": 2}, "on_each_pair's_order": {"agree": 2, "disagree": 0, "too_close_to_tell": 1}}, "HSE06-D3(BJ) against r²SCAN+rVV10": {"on_each_member's_sign": {"agree": 3, "disagree": 0}, "on_each_pair's_order": {"agree": 2, "disagree": 0, "too_close_to_tell": 1}, "mean_difference": 0.15, "mean_absolute_difference_as_percent_of_the_mean_size": 38.8, "mean_absolute_difference_in_changes_between_members_as_percent_of_their_mean_size": 25.0}, "rev-vdW-DF2 against r²SCAN+rVV10": {"on_each_member's_sign": {"agree": 3, "disagree": 0}, "on_each_pair's_order": {"agree": 2, "disagree": 0, "too_close_to_tell": 1}, "mean_difference": 0.103, "mean_absolute_difference_as_percent_of_the_mean_size": 26.7, "mean_absolute_difference_in_changes_between_members_as_percent_of_their_mean_size": 14.3}, "RPBE against r²SCAN+rVV10": {"on_each_member's_sign": {"agree": 1, "disagree": 2}, "on_each_pair's_order": {"agree": 2, "disagree": 0, "too_close_to_tell": 1}, "mean_difference": 0.567, "mean_absolute_difference_as_percent_of_the_mean_size": 146.6, "mean_absolute_difference_in_changes_between_members_as_percent_of_their_mean_size": 35.7}, "ωB97M-V on a cluster against r²SCAN+rVV10": {"on_each_member's_sign": {"agree": 3, "disagree": 0}, "on_each_pair's_order": {"agree": 3, "disagree": 0}, "mean_difference": 0.153, "mean_absolute_difference_as_percent_of_the_mean_size": 39.7, "mean_absolute_difference_in_changes_between_members_as_percent_of_their_mean_size": 3.6}}}, {"quantity": "the adsorption energy, in eV", "methods_and_checks": ["Plane-wave PAW DFT on slabs in VASP 6.6.1, with no zero-point terms. A learned potential proposed the structures, r²SCAN+rVV10 converged them, and any other method is a single point on those. Where 17 saddles from the same search were set against experiments, mostly for small molecules on silicon and metals, r²SCAN+rVV10's energy from the gas was off by 0.38 eV on average (70% of their mean size), and too low in 16. Against seven measured activation energies of eliminations from silanes, halodisilanes and germanes in the gas, r²SCAN+rVV10 with zero-point terms was off by 0.18 eV on average (8%), and missed our mark on the changes between like reactions (0.28 eV off, or about 100% of their mean size). On those molecules ωB97M-V (7%) and CCSD(T) (5%) met our marks. The highest step of one atom's removal didn't predict the measured activation energies of eight whole etches of Si and SiO₂, and missed our mark. Three of those, all by halogens or their atoms, had a stage for which no path to a stable product was found, and the other five were off by 0.8 eV on average (about 80%). These checks, and any counts of repeated searches, are from calculations in our DFT code, another code. The quickest 26 of 28 steps that were searched afresh in both codes had the same sort of outcome, though in one a search found only a part of the path. Their r²SCAN+rVV10 barriers and other energies differed by a mean 0.018 eV (under 2%), and by at most 0.05 eV but for two reaction energies (0.13 and 0.28 eV), whose searches probably found different products. The other 2 weren't compared. RPBE has no dispersion term, so can put a state that dispersion binds, as it does a large adsorbed molecule, far too high. The methods' agreement is therefore also counted without it. A value “on a cluster” is a hybrid's on the slab, corrected to the named method on a cluster that is cut from it, and so isn't independent of that hybrid's."], "members": [{"member": "HCl", "note": "The bond may stay as a dative one, so this is an addition across it.", "r²SCAN+rVV10": -0.51, "HSE06-D3(BJ)": -0.44, "rev-vdW-DF2": -0.43, "RPBE": 0.01, "ωB97M-V on a cluster": -0.49}, {"member": "HF", "note": "Its own record lists a doubt. The bond may stay as a dative one, so this is an addition across it.", "r²SCAN+rVV10": -0.95, "HSE06-D3(BJ)": -0.74, "rev-vdW-DF2": -0.83, "RPBE": -0.36, "ωB97M-V on a cluster": -0.86}, {"member": "H₂O", "note": "The bond may stay as a dative one, so this is an addition across it.", "r²SCAN+rVV10": -1.16, "HSE06-D3(BJ)": -1.01, "rev-vdW-DF2": -1.02, "RPBE": -0.52, "ωB97M-V on a cluster": -1.11}], "agreement": {"margin": 0.03, "all methods but RPBE and ωB97M-V on a cluster": {"on_each_member's_sign": {"agree": 3, "disagree": 0}, "on_each_pair's_order": {"agree": 3, "disagree": 0}}, "all methods": {"on_each_member's_sign": {"agree": 2, "disagree": 0, "too_close_to_tell": 1}, "on_each_pair's_order": {"agree": 3, "disagree": 0}}, "HSE06-D3(BJ) against r²SCAN+rVV10": {"on_each_member's_sign": {"agree": 3, "disagree": 0}, "on_each_pair's_order": {"agree": 3, "disagree": 0}, "mean_difference": 0.143, "mean_absolute_difference_as_percent_of_the_mean_size": 16.4, "mean_absolute_difference_in_changes_between_members_as_percent_of_their_mean_size": 21.5}, "rev-vdW-DF2 against r²SCAN+rVV10": {"on_each_member's_sign": {"agree": 3, "disagree": 0}, "on_each_pair's_order": {"agree": 3, "disagree": 0}, "mean_difference": 0.113, "mean_absolute_difference_as_percent_of_the_mean_size": 13.0, "mean_absolute_difference_in_changes_between_members_as_percent_of_their_mean_size": 9.2}, "RPBE against r²SCAN+rVV10": {"on_each_member's_sign": {"agree": 2, "disagree": 0, "too_close_to_tell": 1}, "on_each_pair's_order": {"agree": 3, "disagree": 0}, "mean_difference": 0.583, "mean_absolute_difference_as_percent_of_the_mean_size": 66.8, "mean_absolute_difference_in_changes_between_members_as_percent_of_their_mean_size": 18.5}, "ωB97M-V on a cluster against r²SCAN+rVV10": {"on_each_member's_sign": {"agree": 3, "disagree": 0}, "on_each_pair's_order": {"agree": 3, "disagree": 0}, "mean_difference": 0.0533, "mean_absolute_difference_as_percent_of_the_mean_size": 6.1, "mean_absolute_difference_in_changes_between_members_as_percent_of_their_mean_size": 10.8}}}, {"quantity": "the reaction energy, in eV", "methods_and_checks": ["Plane-wave PAW DFT on slabs in VASP 6.6.1, with no zero-point terms. A learned potential proposed the structures, r²SCAN+rVV10 converged them, and any other method is a single point on those. Where 17 saddles from the same search were set against experiments, mostly for small molecules on silicon and metals, r²SCAN+rVV10's energy from the gas was off by 0.38 eV on average (70% of their mean size), and too low in 16. Against seven measured activation energies of eliminations from silanes, halodisilanes and germanes in the gas, r²SCAN+rVV10 with zero-point terms was off by 0.18 eV on average (8%), and missed our mark on the changes between like reactions (0.28 eV off, or about 100% of their mean size). On those molecules ωB97M-V (7%) and CCSD(T) (5%) met our marks. The highest step of one atom's removal didn't predict the measured activation energies of eight whole etches of Si and SiO₂, and missed our mark. Three of those, all by halogens or their atoms, had a stage for which no path to a stable product was found, and the other five were off by 0.8 eV on average (about 80%). These checks, and any counts of repeated searches, are from calculations in our DFT code, another code. The quickest 26 of 28 steps that were searched afresh in both codes had the same sort of outcome, though in one a search found only a part of the path. Their r²SCAN+rVV10 barriers and other energies differed by a mean 0.018 eV (under 2%), and by at most 0.05 eV but for two reaction energies (0.13 and 0.28 eV), whose searches probably found different products. The other 2 weren't compared. RPBE has no dispersion term, so can put a state that dispersion binds, as it does a large adsorbed molecule, far too high. The methods' agreement is therefore also counted without it. A value “on a cluster” is a hybrid's on the slab, corrected to the named method on a cluster that is cut from it, and so isn't independent of that hybrid's."], "members": [{"member": "HCl", "note": "The bond may stay as a dative one, so this is an addition across it. It's to the lowest product found, which is at another bond or site than the path. The path's own is -0.76 eV in r²SCAN+rVV10. ", "r²SCAN+rVV10": -1.25, "HSE06-D3(BJ)": -1.17, "rev-vdW-DF2": -1.08, "RPBE": -0.68}, {"member": "HF", "note": "Its own record lists a doubt. The bond may stay as a dative one, so this is an addition across it. It's to the lowest product found, which is at another bond or site than the path. The path's own is -0.96 eV in r²SCAN+rVV10.", "r²SCAN+rVV10": -1.4, "HSE06-D3(BJ)": -1.23, "rev-vdW-DF2": -1.25, "RPBE": -0.91}, {"member": "H₂O", "note": "The bond may stay as a dative one, so this is an addition across it. It's to the lowest product found, which is at another bond or site than the path. The path's own is -0.44 eV in r²SCAN+rVV10.", "r²SCAN+rVV10": -0.81, "HSE06-D3(BJ)": -0.65, "rev-vdW-DF2": -0.71, "RPBE": -0.17}], "agreement": {"margin": 0.03, "all methods but RPBE": {"on_each_member's_sign": {"agree": 3, "disagree": 0}, "on_each_pair's_order": {"agree": 3, "disagree": 0}}, "all methods": {"on_each_member's_sign": {"agree": 3, "disagree": 0}, "on_each_pair's_order": {"agree": 3, "disagree": 0}}, "HSE06-D3(BJ) against r²SCAN+rVV10": {"on_each_member's_sign": {"agree": 3, "disagree": 0}, "on_each_pair's_order": {"agree": 3, "disagree": 0}, "mean_difference": 0.137, "mean_absolute_difference_as_percent_of_the_mean_size": 11.8, "mean_absolute_difference_in_changes_between_members_as_percent_of_their_mean_size": 15.3}, "rev-vdW-DF2 against r²SCAN+rVV10": {"on_each_member's_sign": {"agree": 3, "disagree": 0}, "on_each_pair's_order": {"agree": 3, "disagree": 0}, "mean_difference": 0.14, "mean_absolute_difference_as_percent_of_the_mean_size": 12.1, "mean_absolute_difference_in_changes_between_members_as_percent_of_their_mean_size": 11.9}, "RPBE against r²SCAN+rVV10": {"on_each_member's_sign": {"agree": 3, "disagree": 0}, "on_each_pair's_order": {"agree": 3, "disagree": 0}, "mean_difference": 0.567, "mean_absolute_difference_as_percent_of_the_mean_size": 49.1, "mean_absolute_difference_in_changes_between_members_as_percent_of_their_mean_size": 25.4}}}]}